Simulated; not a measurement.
{"series": "Core levels of the products of the adsorption of trimethylsilyl compounds, Me3SiX, on bare NiSi(010), in the setting Pnma, whose b is the shortest axis", "what_changes": "the group X", "about": "These values are gathered from the members' own records, and the series may have further members that aren't given here. A pair of members is compared in the methods that have both. The methods disagree on it if two put it in opposite orders, each by more than any stated margin, and it's otherwise too close to tell if one is within that margin. Signs are counted likewise. A percentage is null where the mean size is within the margin. Agreement between methods doesn't show that they're right.", "quantities": [{"quantity": "Si 2p3/2 binding energy from the Fermi level, in eV", "methods_and_checks": ["Plane-wave PAW DFT in VASP 6.6.1, as the difference of total energies with and without a core hole, corrected on a surface for the hole's periodic images. Each functional takes the same structure, which r²SCAN+rVV10 in our DFT code relaxed, mostly from a learned potential's proposal. Each element's binding energies are tied to one measured line, so the functionals' agreement on their size shows little, and it's their changes between members that test them. The runs have a frozen core, and on our test molecules r²SCAN's 2p shifts of Al, Si, P and S were on average 6 to 7% larger than all-electron PySCF's, by up to 0.6 eV, and some metals' were off by as large a share or more. A small shift whose initial- and final-state parts nearly cancel can be off by a larger one. A member with unlike atoms of an element gives the sort that its note names. Unless the quantity names an element, that atom can be of another element from one member to the next, as the one that binds comes first. Outside metals each face has its own zero, its vacuum level, so a change of binding energy between faces includes that of their potentials, and spectra wouldn't show it as it stands. Members can differ in their site and coverage, and their own records have the known errors."], "members": [{"member": "SiMe3F", "note": "2p3/2 of Si in C3H9Si, bonded to 3 C, and to Si of the surface; its sort is unchecked against measurements", "r²SCAN": 99.45, "RPBE": 99.5, "PBEsol": 99.52}, {"member": "SiMe3Cl", "note": "2p3/2 of Si in C3H9Si, bonded to 3 C, and to Si of the surface; its sort is unchecked against measurements", "r²SCAN": 99.43, "RPBE": 99.47, "PBEsol": 99.49}, {"member": "SiMe3(NHSiMe3)", "note": "2p3/2 of Si in C3H9Si, bonded to 3 C, and to Si of the surface; its sort is unchecked against measurements", "r²SCAN": 99.59, "RPBE": 99.63, "PBEsol": 99.65}], "agreement": {"margin": 0.1, "all methods": {"on_each_member's_sign": {"agree": 3, "disagree": 0}, "on_each_pair's_order": {"agree": 2, "disagree": 0, "too_close_to_tell": 1}}, "RPBE against r²SCAN": {"on_each_member's_sign": {"agree": 3, "disagree": 0}, "on_each_pair's_order": {"agree": 2, "disagree": 0, "too_close_to_tell": 1}, "mean_difference": 0.0433, "mean_absolute_difference_as_percent_of_the_mean_size": 0.0, "mean_absolute_difference_in_changes_between_members_as_percent_of_their_mean_size": 6.3}, "PBEsol against r²SCAN": {"on_each_member's_sign": {"agree": 3, "disagree": 0}, "on_each_pair's_order": {"agree": 2, "disagree": 0, "too_close_to_tell": 1}, "mean_difference": 0.0633, "mean_absolute_difference_as_percent_of_the_mean_size": 0.1, "mean_absolute_difference_in_changes_between_members_as_percent_of_their_mean_size": 6.3}}}, {"quantity": "shift of the named atom's line from the free molecule's, in eV", "methods_and_checks": ["Plane-wave PAW DFT in VASP 6.6.1, as the difference of total energies with and without a core hole, corrected on a surface for the hole's periodic images. Each functional takes the same structure, which r²SCAN+rVV10 in our DFT code relaxed, mostly from a learned potential's proposal. Each element's binding energies are tied to one measured line, so the functionals' agreement on their size shows little, and it's their changes between members that test them. The runs have a frozen core, and on our test molecules r²SCAN's 2p shifts of Al, Si, P and S were on average 6 to 7% larger than all-electron PySCF's, by up to 0.6 eV, and some metals' were off by as large a share or more. A small shift whose initial- and final-state parts nearly cancel can be off by a larger one. A member with unlike atoms of an element gives the sort that its note names. Unless the quantity names an element, that atom can be of another element from one member to the next, as the one that binds comes first. Outside metals each face has its own zero, its vacuum level, so a change of binding energy between faces includes that of their potentials, and spectra wouldn't show it as it stands. Members can differ in their site and coverage, and their own records have the known errors."], "members": [{"member": "SiMe3F", "note": "2p3/2 of Si in C3H9Si, bonded to 3 C, and to Si of the surface; counted from free SiMe3F's Si bonded to F and 3 C; its sort is unchecked against measurements", "r²SCAN": -2.88, "RPBE": -2.91, "PBEsol": -2.77}, {"member": "SiMe3Cl", "note": "2p3/2 of Si in C3H9Si, bonded to 3 C, and to Si of the surface; counted from free SiMe3Cl's Si bonded to 3 C and Cl; its sort is unchecked against measurements", "r²SCAN": -2.77, "RPBE": -2.8, "PBEsol": -2.67}, {"member": "SiMe3(NHSiMe3)", "note": "2p3/2 of Si in C3H9Si, bonded to 3 C, and to Si of the surface; counted from free SiMe3(NHSiMe3)'s Si bonded to N and 3 C; its sort is unchecked against measurements", "r²SCAN": -1.59, "RPBE": -1.64, "PBEsol": -1.51}], "agreement": {"margin": 0.1, "all methods": {"on_each_member's_sign": {"agree": 3, "disagree": 0}, "on_each_pair's_order": {"agree": 2, "disagree": 0, "too_close_to_tell": 1}}, "RPBE against r²SCAN": {"on_each_member's_sign": {"agree": 3, "disagree": 0}, "on_each_pair's_order": {"agree": 3, "disagree": 0}, "mean_difference": -0.0367, "mean_absolute_difference_as_percent_of_the_mean_size": 1.5, "mean_absolute_difference_in_changes_between_members_as_percent_of_their_mean_size": 1.6}, "PBEsol against r²SCAN": {"on_each_member's_sign": {"agree": 3, "disagree": 0}, "on_each_pair's_order": {"agree": 2, "disagree": 0, "too_close_to_tell": 1}, "mean_difference": 0.0967, "mean_absolute_difference_as_percent_of_the_mean_size": 4.0, "mean_absolute_difference_in_changes_between_members_as_percent_of_their_mean_size": 2.3}}}, {"quantity": "C 1s binding energy from the Fermi level, in eV", "methods_and_checks": ["Plane-wave PAW DFT in VASP 6.6.1, as the difference of total energies with and without a core hole, corrected on a surface for the hole's periodic images. Each functional takes the same structure, which r²SCAN+rVV10 in our DFT code relaxed, mostly from a learned potential's proposal. Each element's binding energies are tied to one measured line, so the functionals' agreement on their size shows little, and it's their changes between members that test them. The runs have a frozen core, and on our test molecules r²SCAN's 2p shifts of Al, Si, P and S were on average 6 to 7% larger than all-electron PySCF's, by up to 0.6 eV, and some metals' were off by as large a share or more. A small shift whose initial- and final-state parts nearly cancel can be off by a larger one. A member with unlike atoms of an element gives the sort that its note names. Unless the quantity names an element, that atom can be of another element from one member to the next, as the one that binds comes first. Outside metals each face has its own zero, its vacuum level, so a change of binding energy between faces includes that of their potentials, and spectra wouldn't show it as it stands. Members can differ in their site and coverage, and their own records have the known errors."], "members": [{"member": "SiMe3F", "note": "1s of C in C3H9Si, bonded to 3 H and Si; its sort is unchecked against measurements", "r²SCAN": 283.62, "RPBE": 283.69, "PBEsol": 283.65}, {"member": "SiMe3Cl", "note": "1s of C in C3H9Si, bonded to 3 H and Si; its sort is unchecked against measurements", "r²SCAN": 283.61, "RPBE": 283.66, "PBEsol": 283.63}, {"member": "SiMe3(NHSiMe3)", "note": "1s of C in C3H9Si, bonded to 3 H and Si; its sort is unchecked against measurements", "r²SCAN": 283.93, "RPBE": 284.0, "PBEsol": 283.96}], "agreement": {"margin": 0.1, "all methods": {"on_each_member's_sign": {"agree": 3, "disagree": 0}, "on_each_pair's_order": {"agree": 2, "disagree": 0, "too_close_to_tell": 1}}, "RPBE against r²SCAN": {"on_each_member's_sign": {"agree": 3, "disagree": 0}, "on_each_pair's_order": {"agree": 2, "disagree": 0, "too_close_to_tell": 1}, "mean_difference": 0.0633, "mean_absolute_difference_as_percent_of_the_mean_size": 0.0, "mean_absolute_difference_in_changes_between_members_as_percent_of_their_mean_size": 6.2}, "PBEsol against r²SCAN": {"on_each_member's_sign": {"agree": 3, "disagree": 0}, "on_each_pair's_order": {"agree": 2, "disagree": 0, "too_close_to_tell": 1}, "mean_difference": 0.0267, "mean_absolute_difference_as_percent_of_the_mean_size": 0.0, "mean_absolute_difference_in_changes_between_members_as_percent_of_their_mean_size": 3.1}}}, {"quantity": "shift from the substrate's own line, of a surface atom that the species has changed, in eV", "methods_and_checks": ["Plane-wave PAW DFT in VASP 6.6.1, as the difference of total energies with and without a core hole, corrected on a surface for the hole's periodic images. Each functional takes the same structure, which r²SCAN+rVV10 in our DFT code relaxed, mostly from a learned potential's proposal. Each element's binding energies are tied to one measured line, so the functionals' agreement on their size shows little, and it's their changes between members that test them. The runs have a frozen core, and on our test molecules r²SCAN's 2p shifts of Al, Si, P and S were on average 6 to 7% larger than all-electron PySCF's, by up to 0.6 eV, and some metals' were off by as large a share or more. A small shift whose initial- and final-state parts nearly cancel can be off by a larger one. A member with unlike atoms of an element gives the sort that its note names. Unless the quantity names an element, that atom can be of another element from one member to the next, as the one that binds comes first. Outside metals each face has its own zero, its vacuum level, so a change of binding energy between faces includes that of their potentials, and spectra wouldn't show it as it stands. Members can differ in their site and coverage, and their own records have the known errors."], "members": [{"member": "SiMe3F", "note": "2p3/2 of surface Si bonded to 4 Ni and Si, and to F of the species; its sort is unchecked against measurements", "r²SCAN": 0.5, "RPBE": 0.44, "PBEsol": 0.44}, {"member": "SiMe3Cl", "note": "2p3/2 of surface Si bonded to 4 Ni and Si, and to Cl of the species; its sort is unchecked against measurements", "r²SCAN": 0.29, "RPBE": 0.23, "PBEsol": 0.25}, {"member": "SiMe3(NHSiMe3)", "note": "2p3/2 of surface Si bonded to 4 Ni and Si, and to N of the species; its sort is unchecked against measurements", "r²SCAN": 0.01, "RPBE": -0.03, "PBEsol": -0.02}], "agreement": {"margin": 0.1, "all methods": {"on_each_member's_sign": {"agree": 2, "disagree": 0, "too_close_to_tell": 1}, "on_each_pair's_order": {"agree": 3, "disagree": 0}}, "RPBE against r²SCAN": {"on_each_member's_sign": {"agree": 2, "disagree": 0, "too_close_to_tell": 1}, "on_each_pair's_order": {"agree": 3, "disagree": 0}, "mean_difference": -0.0533, "mean_absolute_difference_as_percent_of_the_mean_size": 20.0, "mean_absolute_difference_in_changes_between_members_as_percent_of_their_mean_size": 4.1}, "PBEsol against r²SCAN": {"on_each_member's_sign": {"agree": 2, "disagree": 0, "too_close_to_tell": 1}, "on_each_pair's_order": {"agree": 3, "disagree": 0}, "mean_difference": -0.0433, "mean_absolute_difference_as_percent_of_the_mean_size": 16.2, "mean_absolute_difference_in_changes_between_members_as_percent_of_their_mean_size": 6.1}}}]}